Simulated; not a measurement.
{"formula": "Y3BiSe", "space_group": "Pnma", "property": "orbital make-up of the electronic states", "method": {"name": "r²SCAN+rVV10, with Löwdin's projections of the states", "program": "our DFT code", "known_error": "In our tests on 61 crystals, our DFT code and VASP agreed within 0.05 eV on a centre and 1 point on a share nine times in ten, but another choice of orbitals often changes a share by 10 to 60% of itself, and typically moves a centre by 0.1 eV, or by 0.3 for an early metal's d and 0.7 for a metal's p."}, "notes": ["Our DFT code projects the states on free atoms' orbitals, made orthogonal by Löwdin's method, and our own script averages over energy, so counts and shares are approximate.", "A shell's centre is the mean energy of the middle 80% of its filled states, over all its element's atoms, and its marks are the means around their 10% and 90% points. Its count includes its share of the bonds, so a formally empty shell has one too.", "Energies are from the Fermi level, and states are counted down to −17 eV. A shell may have gaps between its marks, so its centre is a mean and needn't be a level. Weight in a distant band can pull a mark far out, and the centre too.", "Densities of states are of both spins, and are converged to about 5%, except beside narrow peaks and in dips. Those at the Fermi level are averaged over about 0.1 eV, so beside a steep edge they take in its tail.", "The rest of the states lies in shells that aren't named, such as most elements' outer s, or in no orbital, as between the atoms. Most metals' empty p shells aren't projected on, so their neighbours' counts and shares take in part of that weight.", "The d shell of Y is wide enough to take in part of the neighbours' states, so its weight in the filled states and at the Fermi level can be too high.", "These states are calculated without spin–orbit coupling, which would split Bi 6p and Se 4p.", "The remaining notes are on the crystal's structure and ground state.", "r²SCAN+rVV10 can give a metal moments that are too large, or that the real one lacks, and can choose the wrong order."], "caution": "The crystal's structure or ground state is in some doubt; see the notes after the results.", "values": {"filled_shells": {"Y 4d": {"electrons_per_atom": 2.2, "centre_eV": -2.13, "lower_mark_eV": null, "upper_mark_eV": -0.3}, "Bi 6s": {"electrons_per_atom": 1.6, "centre_eV": -11.34, "lower_mark_eV": -11.6, "upper_mark_eV": -10.7}, "Bi 6p": {"electrons_per_atom": 3.8, "centre_eV": -2.97, "lower_mark_eV": -4.1, "upper_mark_eV": -1.8}, "Se 4p": {"electrons_per_atom": 4.5, "centre_eV": -5.04, "lower_mark_eV": -5.8, "upper_mark_eV": -3.9}}, "states_at_the_fermi_level_per_eV_per_atom": 0.48, "mean_states_per_eV_per_atom_in_ranges_from_the_fermi_level": {"−1.5 to 0 eV": 0.57, "−0.3 to 0 eV": 0.59, "0 to 0.3 eV": 0.45, "0 to 1.5 eV": 0.62}, "shares_at_the_fermi_level_percent": {"Y 4d": 83, "Bi 6p": 3, "Se 4p": 2, "Bi 6s": 1, "the rest": 11}, "states_at_the_fermi_level_per_eV_per_atom_of_its_element": {"Y 4d": 0.67, "Bi 6s": 0.014, "Bi 6p": 0.065, "Se 4p": 0.06}}, "structure": {"cell": {"a": 8.843, "b": 4.158, "c": 14.888}, "sites": [["Y", "4c", 0.0307, 0.25, 0.1143], ["Y", "4c", 0.1578, 0.25, 0.5188], ["Y", "4c", 0.2987, 0.25, 0.7786], ["Bi", "4c", 0.4296, 0.25, 0.1759], ["Se", "4c", 0.164, 0.25, 0.9453]], "relaxed_in": "r²SCAN+rVV10", "starting_structure": "a calculated one from the Alexandria database"}, "ground_state": {"method": "r²SCAN+rVV10", "program": "our DFT code", "energy_above_hull_meV_per_atom": 28, "magnetic_order": "antiferromagnetic", "kind_of_order_is_decided_in_this_method": false}, "notes_on_the_results": {"notes": ["Part of Y 4d lies far down, among the s bands, which pull its lower mark down to −7.5 eV, so that isn't given as a value.", "Within 1.5 eV of the Fermi level the density of states, per eV and atom and averaged over about 0.1 eV, is highest (0.97) at −0.55 eV. It stays above half of that from −0.93 to −0.03 eV. Within 1.5 eV of the Fermi level it is lowest (0.14) at −1.40 eV.", "The remaining notes are on the crystal's structure and ground state.", "The magnetic order is undecided, since the lowest states are too close to rank with confidence."]}, "run_times": {"this_property": ["Our DFT code, r²SCAN+rVV10 single point with density of states (20 atoms, 108 k-points, 640-point k-mesh for the density of states, spin-polarised): 14 min on 16 vCPUs (AMD EPYC)."]}}